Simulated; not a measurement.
{"formula": "Sc3GaO", "space_group": "Pm-3m", "property": "Raman spectrum", "method": {"name": "harmonic modes at Γ, from force constants by perturbation theory in r²SCAN", "program": "The DFT code, with our own scripts for the modes and their symmetries", "known_error": "In our tests on 8 metals, half of 23 measured Raman lines were met within 2.1%, but three were 13 to 15% off."}, "notes": ["The k-points can move a metal's low modes far: in our tests a denser mesh raised one by half in one metal, and made a large imaginary one real in another."], "values": {"lines_allowed_by_symmetry": 0, "strongest_line_cm-1": null, "strongest_line_percent_of_area": null, "strongest_line_efficiency_1e-9_per_cm_per_sr": 0, "total_efficiency_1e-9_per_cm_per_sr": 0, "lines": [], "optical_modes_by_where_symmetry_allows_them": {"infrared": "3T1u", "neither Raman nor infrared": "T2u"}}, "structure": {"cell": {"a": 4.337}, "sites": [["Sc", "3c", 0, 0.5, 0.5], ["Ga", "1a", 0, 0, 0], ["O", "1b", 0.5, 0.5, 0.5]], "relaxed_in": "r²SCAN", "starting_structure": "a calculated one, made by putting other elements into a structure from the Materials Project or the Crystallography Open Database and relaxing it with the learned potential PET-OMat"}, "ground_state": {"method": "r²SCAN", "program": "dft", "energy_above_hull_meV_per_atom": 0, "magnetic_order": "none"}, "notes_on_the_results": {"notes": ["There is no first-order Raman line. Weaker scattering by pairs of phonons isn't calculated.", "A separate calculation of its harmonic spectrum, by frozen waves, found no imaginary mode at its own wavevectors."]}, "run_times": {"this_property": ["r²SCAN DFPT Γ-point phonons with their ground state (5 atoms, 1,024 k-points): 1.9 min on 16 vCPUs (Intel Xeon)."]}}